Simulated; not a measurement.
{"formula": "Sc6PtGe2Se3", "space_group": "C2/m", "property": "plasma frequency and Fermi velocity", "method": {"name": "r²SCAN", "program": "The DFT code and BoltzTraP2 26.3.1", "known_error": "In our tests on 28 metals, its plasma frequencies missed the measured ones by 13% in the median and were mostly too high, most of all in the magnets Fe and FeSn, at 1.7 and 2.6 times the measured."}, "notes": ["BoltzTraP2 interpolated the bands from 1897 irreducible k-points. The sums over the Fermi surface are at 300 K, without spin–orbit coupling. The plasma frequency is Drude's, unscreened. All electrons are taken to have one mean free path λ, which isn't calculated. Correlations that make electrons heavier are left out.", "These are the figures of the magnetic order that is given, and can change much with that order."], "caution": "The crystal's structure or ground state is in some doubt; see the notes after the results.", "structure": {"cell": {"a": 17.115, "b": 3.852, "c": 7.849, "beta": 105.55}, "sites": [["Sc", "4i", 0.1641, 0, 0.0887], ["Sc", "4i", 0.1702, 0, 0.5735], ["Sc", "4i", 0.4988, 0, 0.7578], ["Pt", "2a", 0, 0, 0], ["Ge", "4i", 0.3351, 0, 0.6703], ["Se", "2c", 0, 0, 0.5], ["Se", "4i", 0.332, 0, 0.169]], "relaxed_in": "r²SCAN", "starting_structure": "a calculated one from the Alexandria database"}, "values": {"plasma_frequency_eV": 2.18, "rms_fermi_velocity_1e5_m_per_s": 2.93, "resistivity_times_mean_free_path_1e-16_ohm_m2": 33.9, "lowest_plasma_frequency_eV": 1.82, "highest_plasma_frequency_eV": 2.49, "resistivity_times_mean_free_path_along_best_axis_1e-16_ohm_m2": 27.2, "resistivity_times_mean_free_path_along_worst_axis_1e-16_ohm_m2": 43.9, "spin_polarisation_of_current_percent": -6}, "ground_state": {"method": "r²SCAN", "program": "dft", "energy_above_hull_meV_per_atom": 88, "magnetic_order": "ferromagnetic", "kind_of_order_is_decided_in_this_method": false}, "notes_on_the_results": {"notes": ["The plasma frequency is 2.49 eV along b, 2.17 at 7° from c and 1.82 at 7° from the normal to the bc plane, with a root mean square of 2.18.", "The resistivity times λ is 27.2 × 10⁻¹⁶ Ω m² along b, 34.6 at 20° from the normal to the ab plane and 43.9 at 20° from a, with a harmonic mean of 33.9.", "The mean plasma frequency is 1.50 eV for the majority spin and 1.58 eV for the minority spin, which add in squares. In these sums the two spins have 0.16 and 0.28 states per eV and atom, with root-mean-square velocities of 3.33 and 2.68 × 10⁵ m/s. With one relaxation time, the current's spin polarisation is 6%, in favour of the minority spin.", "The remaining notes are on the crystal's structure and ground state.", "The magnetic order is undecided, since the lowest states are too close to rank with confidence. DFT often gives a metal weak moments that the real one lacks, so this one's may not be real.", "The moments vanish in a run with spin–orbit coupling, so the magnetic order that is given may exist only without it."]}, "run_times": {"this_property": ["r²SCAN single point with band energies, 9 runs (12 atoms, 405 k-points, spin-polarised): from 23 s (bands at 86 k-points) to 94 s (bands at 632 k-points) on 16 vCPUs, summing to 9.2 min.", "BoltzTraP2, band interpolation and Boltzmann transport, 4 runs (12 atoms, 12 bands): from 3 s (86 irreducible k-points) to 18 s (1,897 irreducible k-points) on 4 vCPUs (Intel Xeon), summing to 29 s.", "Together these used 2.5 vCPU-hours."]}}